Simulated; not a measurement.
{"formula": "CsYSiO4", "space_group": "P2_1/m", "property": "refractive index and optical absorption", "method": {"name": "r²SCAN by independent particles, moved to HSE06's gap, without excitons, local fields, phonons or spin–orbit coupling", "program": "dft", "known_error": "In our tests on 54 crystals with direct gaps over 1.2 eV, it missed the refractive index measured below the gap by 3% on average, while Abbe numbers were about a quarter too high, and absorption near the edge was often only half the measured."}, "notes": ["The onsets share the error of HSE06's gap. In our tests on 19 crystals other than halides to which it gave over 6 eV, HSE06 missed the measured gap, mostly an edge of absorption, by 0.65 eV on average, and was usually too narrow.", "The remaining notes are on the crystal's structure and ground state.", "The gap in r²SCAN is typically 20 to 30% too narrow, by our tests."], "values": {"refractive_index_at_long_wavelengths": 1.69, "electronic_permittivity": 2.87, "refractive_index_at_589_nm": 1.71, "refractive_index_at_589_nm_by_polarisation": {"nearly perpendicular to the ab plane": 1.7, "along b": 1.7, "at 6° from a": 1.73}, "birefringence_at_long_wavelengths": 0.03, "birefringence_at_589_nm": 0.031, "abbe_number": 57, "onset_of_direct_absorption_at_1_per_μm_eV": 6.61, "onset_above_band_gap_eV": 0.38, "onset_of_direct_absorption_at_10_per_μm_eV": 7.38, "direct_absorption_at_589_nm_per_μm": 0, "efficiency_of_an_ideal_solar_cell_0.5_μm_thick_by_direct_absorption_percent": 0.0}, "structure": {"cell": {"a": 5.566, "b": 5.696, "c": 8.023, "beta": 108.67}, "sites": [["Cs", "2e", 0.2002, 0.25, 0.4323], ["Y", "2e", 0.2809, 0.25, 0.961], ["Si", "2e", 0.736, 0.25, 0.8511], ["O", "2e", 0.9106, 0.25, 0.7239], ["O", "2e", 0.9347, 0.25, 0.0512], ["O", "4f", 0.4584, 0.5266, 0.1677]], "relaxed_in": "r²SCAN", "starting_structure": "a calculated one from the Alexandria database"}, "ground_state": {"method": "r²SCAN", "program": "dft", "energy_above_hull_meV_per_atom": 27, "magnetic_order": "none"}, "notes_on_the_results": {"notes": ["Every transition is moved up by 0.89 eV, which makes the least direct gap 6.22 eV, as in HSE06. That is also its band gap.", "The transition across r²SCAN's least direct gap, at Γ, is weak: its Kane energy 2|p|²/m is 0.75 eV, as a mean over polarisations. The first transition at that point whose mean Kane energy is 1 eV or more lies 1.02 eV higher.", "Direct absorption that is under 1 per μm, but can still matter in a thick piece, begins at the least direct gap of 6.22 eV.", "Some polarisation reaches 1 per μm at 6.26 eV, and at 7.12 eV all of them do, a spread of 0.87 eV. The first polarisation lies along b and the last nearly perpendicular to the bc plane, 90° apart.", "Up to 13 eV, the mean ε₂, smoothed by 0.1 eV, has peaks of 3.6 at 10.1 eV and 3.7 at 10.7 eV."]}, "run_times": {"this_property": ["HSE06 single point with band energies (14 atoms, 24 k-points, bands at 4 k-points): 20 s on 16 vCPUs (Intel Xeon).", "r²SCAN single point with independent-particle optics (14 atoms, 72 k-points, 36-point k-mesh for the optics, 107 bands, k·p interpolation between the k-points): 44 s on 4 vCPUs (Intel Xeon).", "r²SCAN single point with independent-particle optics (14 atoms, 72 k-points, 1 k-point for the optics, 40 empty bands): 33 s on 4 vCPUs (Intel Xeon).", "Together these used 10 vCPU-minutes."]}}